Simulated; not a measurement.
{"formula": "Sc3Ir4Zn", "space_group": "P4/mmm", "property": "surface energy and work function", "of": {"face": "(0 0 1)", "terminations": ["Zn, with Ir at 1.42 Å beneath it as cut", "Ir, with Sc at 1.57 Å beneath it as cut"]}, "method": {"name": "r²SCAN on a slab", "program": "dft", "known_error": "In our r²SCAN tests, work functions were 0.2 eV too low on average and up to 0.7 (37 faces of 16 crystals), and five elements' mean surface energies within 21% of measurement; compounds' are untested."}, "notes": ["The surface stress is rough: in our test on one face of a metal, it went from 0.8 to 1.9 N/m with the mesh and the thickness.", "The cut breaks 39.6 Ir–Zn (2.66 Å), 9.9 Ir–Ir (2.83 Å) and 9.9 Sc–Zn (2.98 Å) bonds per nm², for the two new faces together.", "The slab's two sides differ, so its energy and stress are their means, and any pair of numbers is in the order of the terminations.", "The slab is bare and stoichiometric. A learned potential (PET-OMat) chose its cut and starting positions, from which r²SCAN relaxed it, with its middle held. A reconstruction may have been missed, and no other thickness was tried.", "The values leave out spin–orbit coupling."], "values": {"mean_surface_energy_J_per_m2": 2.19, "work_function_eV": [3.9, 4.48], "mean_tensile_surface_stress_averaged_over_directions_N_per_m": 1.7, "outer_atoms_move_out_from_slab_middle_A": [{"Zn": -0.08}, {"Ir": -0.15}]}, "structure": {"cell": {"a": 3.179, "c": 12.484}, "sites": [["Sc", "1a", 0, 0, 0], ["Sc", "2g", 0, 0, 0.261], ["Ir", "2h", 0.5, 0.5, 0.1288], ["Ir", "2h", 0.5, 0.5, 0.3865], ["Zn", "1b", 0, 0, 0.5]], "relaxed_in": "r²SCAN", "starting_structure": "a calculated one from the Alexandria database", "slab": {"atoms": 8, "thickness_A": 12.5, "surface_cell": {"a": 3.18, "b": 3.18, "gamma": 90.0}}}, "ground_state": {"method": "r²SCAN", "program": "dft", "energy_above_hull_meV_per_atom": 3, "magnetic_order": "none"}, "run_times": {"this_property": ["The learned potential PET-OMat, first guess at the structure, which DFT may not use (8 atoms): 8 s on 4 vCPUs (AMD EPYC).", "The learned potential PET-OMat, screening and relaxations of candidate slabs, 3 runs (at most 112 atoms): from 19 s (1 face) to 2.8 min (15 faces) on 16 vCPUs (AMD EPYC), summing to 3.7 min.", "r²SCAN relaxation in a fixed cell, 2 runs (cell with vacuum, 4 steps): 13 s (8 atoms, 144 k-points) and 74 s (40 atoms, 27 k-points) on 4 vCPUs (Intel Xeon 6975P-C).", "r²SCAN single point, 4 runs: from 35 s (8 atoms, 289 k-points, cell with vacuum) to 1.9 min (40 atoms, 65 k-points, cell with vacuum) on 4 vCPUs (Intel Xeon), summing to 3.8 min.", "r²SCAN relaxation in a fixed cell, 2 runs (32 atoms, 36 k-points, cell with vacuum, 5 steps): 33 to 74 s each on 16 vCPUs.", "r²SCAN single point, 2 runs (32 atoms, 85 k-points, cell with vacuum): 51 to 73 s each on 16 vCPUs (Intel Xeon).", "r²SCAN single point (8 atoms, 1,785 k-points): 82 s on 4 vCPUs (Intel Xeon).", "Together these used 2.5 vCPU-hours.", "These runs were for 4 cuts of its faces together."]}}